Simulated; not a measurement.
{"formula": "Na2CaP2O7", "space_group": "P-1", "property": "Seebeck coefficient against doping and temperature", "of": {"carriers": "electrons"}, "method": {"name": "Boltzmann equation at a constant relaxation time, on r²SCAN's bands with spin–orbit coupling", "program": "The DFT code and BoltzTraP2 26.3.1", "known_error": "In our only tests with gaps over 1 eV in r²SCAN, on three oxides and TiCoSb, whose gaps reach 2.2 eV, it fell short of all 14 measured coefficients, typically by a third. Our checks add no k-points between the lines that a note describes, so a value can occasionally be off by several times what they show, above all where many bands cross near an edge, as in a supercell."}, "notes": ["Each mass is that of one parabolic band with as many electrons and the same conductivity or Seebeck coefficient.", "The values without an axis are for grains of all orientations side by side. In so low a symmetry the axes are the conductivity's principal ones, which are found anew at each doping and temperature.", "While one sign of carrier conducts, the coefficient depends on how the relaxation time changes with energy, and not on its length. The second set of values has scattering in proportion to the density of states, which in doped crystals missed measurements by more, nearly always falling short, and sometimes had the wrong sign.", "The highest power factor is sought among the dopings of 10¹⁷ to 10²¹ per cm³ that give the coefficient the carriers' own sign, and leave the Fermi level within 0.5 eV of the gap.", "Doping only moves the Fermi level in the static crystal's bands, which is crude at 10²¹ per cm³. Phonon drag and polarons are left out, and whether the crystal can be so doped or so heated isn't calculated.", "The remaining notes are on the crystal's structure and ground state.", "The gap in r²SCAN is typically 20 to 30% too narrow, by our tests."], "caution": "Some of these results are doubtful; see the notes after them.", "values": {"net_doping_per_cm3": [1e+18, 1e+19, 1e+20, 1e+21], "seebeck_coefficient_microvolt_per_K": {"300 K": [-412, -221, -73, null], "600 K": [-502, -307, -130, null], "900 K": [-556, -359, -173, null]}, "seebeck_coefficient_with_scattering_by_density_of_states_microvolt_per_K": {"300 K": [-368, -180, -48, null], "600 K": [-456, -261, -94, null], "900 K": [-507, -310, -130, null]}, "seebeck_coefficient_by_axis_microvolt_per_K": {"best conducting": {"300 K": [-412, -221, -73, null], "600 K": [-503, -307, -131, null], "900 K": [-557, -360, -175, null]}, "second": {"300 K": [-412, -221, -73, null], "600 K": [-502, -306, -130, null], "900 K": [-555, -358, -172, null]}, "third": {"300 K": [-412, -221, -73, null], "600 K": [-502, -306, -130, null], "900 K": [-555, -358, -173, null]}}, "conductivity_over_relaxation_time_1e18_per_ohm_m_s": {"300 K": [0.052, 0.52, 5.0, null], "600 K": [0.051, 0.51, 4.9, null], "900 K": [0.049, 0.49, 4.8, null]}, "conductivity_over_relaxation_time_by_axis_1e18_per_ohm_m_s": {"best conducting": {"300 K": [0.052, 0.52, 5.1, null], "600 K": [0.051, 0.51, 5.0, null], "900 K": [0.05, 0.5, 4.9, null]}, "second": {"300 K": [0.052, 0.52, 5.0, null], "600 K": [0.051, 0.51, 4.9, null], "900 K": [0.049, 0.49, 4.8, null]}, "third": {"300 K": [0.052, 0.51, 5.0, null], "600 K": [0.05, 0.5, 4.9, null], "900 K": [0.049, 0.49, 4.8, null]}}, "fermi_level_above_the_conduction_band_bottom_eV": {"300 K": [-0.06, 0.01, 0.14, null], "600 K": [-0.17, -0.05, 0.12, null], "900 K": [-0.31, -0.12, 0.1, null]}, "conductivity_mass_in_electron_masses": {"300 K": [0.54, 0.54, 0.56, null], "600 K": [0.55, 0.56, 0.57, null], "900 K": [0.57, 0.57, 0.58, null]}, "seebeck_mass_in_electron_masses": {"300 K": [0.53, 0.53, 0.54, null], "600 K": [0.54, 0.54, 0.54, null], "900 K": [0.54, 0.54, 0.54, null]}, "highest_power_factor_over_relaxation_time_1e10_W_per_m_K2_s": {"300 K": 3.0, "600 K": 8.4, "900 K": 15}, "doping_at_that_power_factor_per_cm3": {"300 K": 3e+19, "600 K": 1e+20, "900 K": 2e+20}, "seebeck_coefficient_at_that_power_factor_microvolt_per_K": {"300 K": -134, "600 K": -133, "900 K": -138}, "gap_of_these_bands_eV": 5.81}, "structure": {"cell": {"a": 5.393, "b": 7.084, "c": 8.847, "alpha": 68.86, "beta": 89.38, "gamma": 89.13}, "sites": [["Na", "2i", 0.2366, 0.3695, 0.0524], ["Na", "2i", 0.27, 0.2948, 0.4844], ["Ca", "2i", 0.2339, 0.7499, 0.2172], ["P", "2i", 0.2474, 0.6179, 0.6727], ["P", "2i", 0.2914, 0.9286, 0.8102], ["O", "2i", 0.0113, 0.4473, 0.2618], ["O", "2i", 0.1592, 0.1323, 0.7488], ["O", "2i", 0.1656, 0.7695, 0.9535], ["O", "2i", 0.2722, 0.8531, 0.6563], ["O", "2i", 0.2825, 0.6294, 0.4989], ["O", "2i", 0.4329, 0.0546, 0.1639], ["O", "2i", 0.4554, 0.5021, 0.7845]], "relaxed_in": "r²SCAN", "starting_structure": "a measured one from the Crystallography Open Database"}, "ground_state": {"method": "r²SCAN", "program": "dft", "energy_above_hull_meV_per_atom": 1, "magnetic_order": "none"}, "notes_on_the_results": {"notes": ["The bands have a gap of 5.81 eV, against a gap of 5.81 eV without spin–orbit coupling.", "Within 0.3 eV of their bottom, the conduction bands have minima at Γ (one valley).", "The sums count the calculated bands' states within 1.2 eV of the band edges, with BoltzTraP2's limit on the Fermi function's argument (fd._FD_XMAX) set to 60. For the second set, our script finds the mean squared velocity at each energy in bins of 0.005 meV, on up to eight randomly shifted k-meshes.", "BoltzTraP2 interpolated the bands from 770 k-points that symmetry leaves distinct, and misses further points near the edges by about 1 meV. The crystal's lattice planes lie up to 8.3 Å apart, so each k-point near a band edge was put on a line of 16 across the zone, at right angles to those planes. As a check, the sums were repeated with lines of half as many, and with a Fourier series that is smoother from one line to the next, each time with other random shifts. That changes the given tables of Seebeck coefficients and conductivities by 1% or less, with a coefficient's size taken as at least 86 μV/K and at most 500.", "A null Seebeck coefficient at one doping is where the Fermi level would lie over 0.5 eV beyond the gap, which wasn't calculated."]}, "run_times": {"this_property": ["r²SCAN+SOC single point with band energies, 3 runs (24 atoms, 36 k-points): from 61 s (bands at 53 k-points) to 2.2 min (bands at 111 k-points) on 16 vCPUs (Intel Xeon), summing to 4.9 min.", "r²SCAN+SOC single point with band energies, 3 runs (24 atoms, 36 k-points): from 2.0 min (bands at 193 k-points) to 3.5 min (bands at 192 k-points) on 16 vCPUs (Intel Xeon), summing to 7.5 min.", "BoltzTraP2, band interpolation and Boltzmann transport, 3 runs (24 atoms, 15 bands): from 49 s to 53 s (both of those: 770 irreducible k-points) on 4 vCPUs (AMD EPYC), summing to 2.5 min.", "BoltzTraP2, band interpolation and search for valleys (24 atoms, 15 bands, 198 irreducible k-points): 5 s on 4 vCPUs (AMD EPYC).", "Together these used 3.5 vCPU-hours."]}}